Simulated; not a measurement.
{"material": "amorphous Ti₀.₉Y₀.₁O₁.₉₅ on 4H-SiC", "family": "amorphous insulators on GaN and silicon carbide", "design": {"channel": "4H-SiC", "host": "Ti", "guest": "Y", "share": 0.1, "nitrogen": 0}, "what": "one periodic stack of amorphous Ti₀.₉Y₀.₁O₁.₉₅ and 4H-SiC(0001), with two interfaces", "formula": "Ti32Y4C120H24O82Si120", "method": "Quenched from the melt with the learned potential PET-MAD, and partly relaxed in r²SCAN with the channel's inner planes held. The barriers use this stack's line-up, HSE06 edges for the channel, and dielectric-dependent PBE0 edges for the vibrating glass. The channel is two mirrored halves, whose backs are capped with hydrogen and face each other across a gap.", "check_against_measurements": {"summary": "Barriers for holes were compared with 18 photoemission values from three groups, mostly of simple oxides on GaN. A change of insulator within one group's values was 0.63 eV off, against 1.03 eV for predicting no change, but among the metal oxides alone it was hardly better than predicting no change. Barriers for electrons failed the same check (1.6 eV off, no better than no change), and oxynitrides, the interface's own dipole and the other properties are unchecked.", "properties": {"barrier for holes": {"bar": "missed, with an error in a change of 0.63 eV, where 0.5 was allowed and predicting no change gives 1.03", "least_change_taken_as_resolved": "0.65 eV"}}, "failed": {"barrier for electrons": "an error in a change of 1.63 eV, against a bar of 0.50 and 1.60 for predicting no change"}}, "known_limit": "Against 12 measured cases on GaN and SiC, ten of this method's conduction edges were within about 0.8 eV, as often high as low. MgO's was about 3 eV too low, and that of an oxide of Al and Ti 1.5 eV too high. So a change in the barrier for electrons between insulators was no better than predicting none.", "caveats": ["By our own rule, a cell is partly crystallised if its cations' strongest Bragg peak is over half a perfect crystal's. Glassy ones have 0.15 to 0.4 of it, and some lie between.", "The hybrid's gaps of these glasses can miss those of real films by about 2 eV either way. Silica's is 9.9 eV against a measured 8.9 (Afanas'ev and Stesmans, 2000), and MgO's barriers on GaN are 2.3 eV for holes and 0.1 for electrons, against a measured 1.2 and 2.8 (Supardan and colleagues, 2019)."], "quench_ps": 14.1, "partly_crystallised": false, "strongest_bragg_peak_of_the_cations": 0.218, "barriers_ev": {"electrons": -0.609, "holes": 2.131}, "r2scan_gap_at_one_k_point_ev": 1.412, "largest_force_left_ev_angstrom": 0.049, "structure_from_learned_potential": {"lattice_angstrom": [[9.228, 5.328, 0.0], [-9.228, 5.328, 0.0], [0.0, 0.0, 45.359]], "sites_fractional": [["Si", 0.9998, 0.5013, 0.6035], ["Si", 0.1659, 0.8328, 0.6045], ["Si", 0.9971, 0.9971, 0.603], ["Si", 0.1612, 0.3322, 0.6076], ["Si", 0.3333, 0.6712, 0.6049], ["Si", 0.3382, 0.1713, 0.6056], ["Si", 0.502, 0.4991, 0.605], ["Si", 0.6651, 0.8317, 0.6029], ["Si", 0.5025, 0.0009, 0.6044], ["Si", 0.6673, 0.3318, 0.6033], ["Si", 0.8315, 0.6674, 0.6044], ["Si", 0.8329, 0.1633, 0.6023], ["C", 0.1672, 0.6676, 0.5899], ["C", 0.3342, 0.0012, 0.5916], ["C", 0.1674, 0.168, 0.592], ["C", 0.332, 0.4998, 0.5929], ["C", 0.4996, 0.8337, 0.5899], ["C", 0.5018, 0.3346, 0.5899], ["C", 0.6649, 0.6656, 0.5898], ["C", 0.8318, 0.9973, 0.5889], ["C", 0.6669, 0.1658, 0.5894], ["C", 0.8327, 0.5007, 0.5904], ["C", 0.0, 0.8319, 0.59], ["C", 0.9992, 0.3333, 0.5904], ["Si", 0.1669, 0.667, 0.5487], ["Si", 0.3334, 0.0004, 0.5494], ["Si", 0.1672, 0.1675, 0.5496], ["Si", 0.3328, 0.4997, 0.5499], ["Si", 0.4996, 0.8333, 0.5486], ["Si", 0.5002, 0.3336, 0.5487], ["Si", 0.6662, 0.6662, 0.5486], ["Si", 0.8329, 0.9993, 0.548], ["Si", 0.6664, 0.1664, 0.5483], ["Si", 0.8331, 0.5002, 0.5488], ["Si", 0.0, 0.8328, 0.5487], ["Si", 0.0003, 0.3335, 0.5489], ["C", 0.1667, 0.5, 0.5349], ["C", 0.3333, 0.8333, 0.5349], ["C", 0.1667, 1.0, 0.5349], ["C", 0.3333, 0.3333, 0.5349], ["C", 0.5, 0.6667, 0.5349], ["C", 0.5, 0.1667, 0.5349], ["C", 0.6667, 0.5, 0.5349], ["C", 0.8333, 0.8333, 0.5349], ["C", 0.6667, 1.0, 0.5349], ["C", 0.8333, 0.3333, 0.5349], ["C", 0.0, 0.6667, 0.5349], ["C", 0.0, 0.1667, 0.5349], ["Si", 0.1667, 0.5, 0.4931], ["Si", 0.3333, 0.8333, 0.4931], ["Si", 0.1667, 1.0, 0.4931], ["Si", 0.3333, 0.3333, 0.4931], ["Si", 0.5, 0.6667, 0.4931], ["Si", 0.5, 0.1667, 0.4931], ["Si", 0.6667, 0.5, 0.4931], ["Si", 0.8333, 0.8333, 0.4931], ["Si", 0.6667, 1.0, 0.4931], ["Si", 0.8333, 0.3333, 0.4931], ["Si", 0.0, 0.6667, 0.4931], ["Si", 0.0, 0.1667, 0.4931], ["C", 0.1667, 0.6667, 0.4792], ["C", 0.3333, 0.0, 0.4792], ["C", 0.1667, 0.1667, 0.4792], ["C", 0.3333, 0.5, 0.4792], ["C", 0.5, 0.8333, 0.4792], ["C", 0.5, 0.3333, 0.4792], ["C", 0.6667, 0.6667, 0.4792], ["C", 0.8333, 0.0, 0.4792], ["C", 0.6667, 0.1667, 0.4792], ["C", 0.8333, 0.5, 0.4792], ["C", 0.0, 0.8333, 0.4792], ["C", 0.0, 0.3333, 0.4792], ["Si", 0.1667, 0.6667, 0.4376], ["Si", 0.3333, 0.0, 0.4376], ["Si", 0.1667, 0.1667, 0.4376], ["Si", 0.3333, 0.5, 0.4376], ["Si", 0.5, 0.8333, 0.4376], ["Si", 0.5, 0.3333, 0.4376], ["Si", 0.6667, 0.6667, 0.4376], ["Si", 0.8333, 0.0, 0.4376], ["Si", 0.6667, 0.1667, 0.4376], ["Si", 0.8333, 0.5, 0.4376], ["Si", 0.0, 0.8333, 0.4376], ["Si", 0.0, 0.3333, 0.4376], ["C", 1.0, 0.5, 0.4239], ["C", 0.1667, 0.8333, 0.4239], ["C", 0.0, 0.0, 0.4239], ["C", 0.1667, 0.3333, 0.4239], ["C", 0.3333, 0.6667, 0.4239], ["C", 0.3333, 0.1667, 0.4239], ["C", 0.5, 0.5, 0.4239], ["C", 0.6667, 0.8333, 0.4239], ["C", 0.5, 1.0, 0.4239], ["C", 0.6667, 0.3333, 0.4239], ["C", 0.8333, 0.6667, 0.4239], ["C", 0.8333, 0.1667, 0.4239], ["Si", 1.0, 0.5, 0.3821], ["Si", 0.1667, 0.8333, 0.3821], ["Si", 0.0, 0.0, 0.3821], ["Si", 0.1667, 0.3333, 0.3821], ["Si", 0.3333, 0.6667, 0.3821], ["Si", 0.3333, 0.1667, 0.3821], ["Si", 0.5, 0.5, 0.3821], ["Si", 0.6667, 0.8333, 0.3821], ["Si", 0.5, 1.0, 0.3821], ["Si", 0.6667, 0.3333, 0.3821], ["Si", 0.8333, 0.6667, 0.3821], ["Si", 0.8333, 0.1667, 0.3821], ["C", 0.1667, 0.6667, 0.3682], ["C", 0.3333, 0.0, 0.3682], ["C", 0.1667, 0.1667, 0.3682], ["C", 0.3333, 0.5, 0.3682], ["C", 0.5, 0.8333, 0.3682], ["C", 0.5, 0.3333, 0.3682], ["C", 0.6667, 0.6667, 0.3682], ["C", 0.8333, 0.0, 0.3682], ["C", 0.6667, 0.1667, 0.3682], ["C", 0.8333, 0.5, 0.3682], ["C", 0.0, 0.8333, 0.3682], ["C", 0.0, 0.3333, 0.3682], ["H", 0.1667, 0.6667, 0.3446], ["H", 0.3333, 0.0, 0.3446], ["H", 0.1667, 0.1667, 0.3446], ["H", 0.3333, 0.5, 0.3446], ["H", 0.5, 0.8333, 0.3446], ["H", 0.5, 0.3333, 0.3446], ["H", 0.6667, 0.6667, 0.3446], ["H", 0.8333, 0.0, 0.3446], ["H", 0.6667, 0.1667, 0.3446], ["H", 0.8333, 0.5, 0.3446], ["H", 0.0, 0.8333, 0.3446], ["H", 0.0, 0.3333, 0.3446], ["Si", 0.999, 0.4993, 0.0004], ["Si", 0.1662, 0.8326, 0.0009], ["Si", 0.0005, 0.9986, 0.001], ["Si", 0.1683, 0.3398, 0.0017], ["Si", 0.3354, 0.6719, 0.9992], ["Si", 0.3312, 0.1729, 0.9977], ["Si", 0.4994, 0.5027, 0.9988], ["Si", 0.6708, 0.836, 0.9986], ["Si", 0.4994, 0.0026, 0.9997], ["Si", 0.6677, 0.3381, 0.0006], ["Si", 0.8362, 0.6689, 0.001], ["Si", 0.8397, 0.1653, 0.9992], ["C", 0.1675, 0.6665, 0.0138], ["C", 0.3328, 0.0047, 0.0129], ["C", 0.1662, 0.1693, 0.0137], ["C", 0.336, 0.5064, 0.0141], ["C", 0.5024, 0.8367, 0.0131], ["C", 0.4984, 0.3349, 0.0132], ["C", 0.6677, 0.6677, 0.0132], ["C", 0.8344, 0.9991, 0.0144], ["C", 0.6695, 0.1684, 0.0121], ["C", 0.8348, 0.5022, 0.0149], ["C", 0.0018, 0.8339, 0.0148], ["C", 0.9997, 0.3346, 0.0143], ["Si", 0.1669, 0.6663, 0.0554], ["Si", 0.3333, 0.0015, 0.055], ["Si", 0.1669, 0.167, 0.0554], ["Si", 0.3342, 0.5018, 0.0555], ["Si", 0.5005, 0.8338, 0.055], ["Si", 0.4992, 0.3335, 0.055], ["Si", 0.6666, 0.6667, 0.055], ["Si", 0.8332, 0.9996, 0.0555], ["Si", 0.6673, 0.1667, 0.0548], ["Si", 0.8336, 0.5005, 0.0559], ["Si", 0.0001, 0.8333, 0.056], ["Si", 0.9996, 0.3334, 0.0556], ["C", 0.1667, 0.5, 0.0693], ["C", 0.3333, 0.8333, 0.0693], ["C", 0.1667, 1.0, 0.0693], ["C", 0.3333, 0.3333, 0.0693], ["C", 0.5, 0.6667, 0.0693], ["C", 0.5, 0.1667, 0.0693], ["C", 0.6667, 0.5, 0.0693], ["C", 0.8333, 0.8333, 0.0693], ["C", 0.6667, 1.0, 0.0693], ["C", 0.8333, 0.3333, 0.0693], ["C", 0.0, 0.6667, 0.0693], ["C", 0.0, 0.1667, 0.0693], ["Si", 0.1667, 0.5, 0.111], ["Si", 0.3333, 0.8333, 0.111], ["Si", 0.1667, 1.0, 0.111], ["Si", 0.3333, 0.3333, 0.111], ["Si", 0.5, 0.6667, 0.111], ["Si", 0.5, 0.1667, 0.111], ["Si", 0.6667, 0.5, 0.111], ["Si", 0.8333, 0.8333, 0.111], ["Si", 0.6667, 1.0, 0.111], ["Si", 0.8333, 0.3333, 0.111], ["Si", 0.0, 0.6667, 0.111], ["Si", 0.0, 0.1667, 0.111], ["C", 0.1667, 0.6667, 0.1249], ["C", 0.3333, 0.0, 0.1249], ["C", 0.1667, 0.1667, 0.1249], ["C", 0.3333, 0.5, 0.1249], ["C", 0.5, 0.8333, 0.1249], ["C", 0.5, 0.3333, 0.1249], ["C", 0.6667, 0.6667, 0.1249], ["C", 0.8333, 0.0, 0.1249], ["C", 0.6667, 0.1667, 0.1249], ["C", 0.8333, 0.5, 0.1249], ["C", 0.0, 0.8333, 0.1249], ["C", 0.0, 0.3333, 0.1249], ["Si", 0.1667, 0.6667, 0.1665], ["Si", 0.3333, 0.0, 0.1665], ["Si", 0.1667, 0.1667, 0.1665], ["Si", 0.3333, 0.5, 0.1665], ["Si", 0.5, 0.8333, 0.1665], ["Si", 0.5, 0.3333, 0.1665], ["Si", 0.6667, 0.6667, 0.1665], ["Si", 0.8333, 0.0, 0.1665], ["Si", 0.6667, 0.1667, 0.1665], ["Si", 0.8333, 0.5, 0.1665], ["Si", 0.0, 0.8333, 0.1665], ["Si", 0.0, 0.3333, 0.1665], ["C", 1.0, 0.5, 0.1803], ["C", 0.1667, 0.8333, 0.1803], ["C", 0.0, 0.0, 0.1803], ["C", 0.1667, 0.3333, 0.1803], ["C", 0.3333, 0.6667, 0.1803], ["C", 0.3333, 0.1667, 0.1803], ["C", 0.5, 0.5, 0.1803], ["C", 0.6667, 0.8333, 0.1803], ["C", 0.5, 1.0, 0.1803], ["C", 0.6667, 0.3333, 0.1803], ["C", 0.8333, 0.6667, 0.1803], ["C", 0.8333, 0.1667, 0.1803], ["Si", 1.0, 0.5, 0.222], ["Si", 0.1667, 0.8333, 0.222], ["Si", 0.0, 0.0, 0.222], ["Si", 0.1667, 0.3333, 0.222], ["Si", 0.3333, 0.6667, 0.222], ["Si", 0.3333, 0.1667, 0.222], ["Si", 0.5, 0.5, 0.222], ["Si", 0.6667, 0.8333, 0.222], ["Si", 0.5, 1.0, 0.222], ["Si", 0.6667, 0.3333, 0.222], ["Si", 0.8333, 0.6667, 0.222], ["Si", 0.8333, 0.1667, 0.222], ["C", 0.1667, 0.6667, 0.2359], ["C", 0.3333, 0.0, 0.2359], ["C", 0.1667, 0.1667, 0.2359], ["C", 0.3333, 0.5, 0.2359], ["C", 0.5, 0.8333, 0.2359], ["C", 0.5, 0.3333, 0.2359], ["C", 0.6667, 0.6667, 0.2359], ["C", 0.8333, 0.0, 0.2359], ["C", 0.6667, 0.1667, 0.2359], ["C", 0.8333, 0.5, 0.2359], ["C", 0.0, 0.8333, 0.2359], ["C", 0.0, 0.3333, 0.2359], ["H", 0.1667, 0.6667, 0.2595], ["H", 0.3333, 0.0, 0.2595], ["H", 0.1667, 0.1667, 0.2595], ["H", 0.3333, 0.5, 0.2595], ["H", 0.5, 0.8333, 0.2595], ["H", 0.5, 0.3333, 0.2595], ["H", 0.6667, 0.6667, 0.2595], ["H", 0.8333, 0.0, 0.2595], ["H", 0.6667, 0.1667, 0.2595], ["H", 0.8333, 0.5, 0.2595], ["H", 0.0, 0.8333, 0.2595], ["H", 0.0, 0.3333, 0.2595], ["Ti", 0.6544, 0.2157, 0.7309], ["O", 0.3787, 0.8239, 0.6979], ["O", 0.7511, 0.4015, 0.9102], ["O", 0.3637, 0.194, 0.641], ["O", 0.3079, 0.2273, 0.8833], ["O", 0.1621, 0.5241, 0.687], ["Ti", 0.1358, 0.6476, 0.6656], ["Ti", 0.264, 0.3066, 0.9386], ["Ti", 0.7649, 0.9934, 0.7649], ["O", 0.2773, 0.0127, 0.6949], ["O", 0.3427, 0.3829, 0.8383], ["O", 0.934, 0.6568, 0.9151], ["O", 0.6585, 0.8262, 0.6394], ["O", 0.3659, 0.311, 0.6947], ["O", 0.5194, 0.4961, 0.6412], ["O", 0.3195, 0.1926, 0.9615], ["Ti", 0.459, 0.4491, 0.8752], ["O", 0.2056, 0.1448, 0.814], ["O", 0.3358, 0.7005, 0.641], ["O", 0.4846, 0.5046, 0.9632], ["O", 0.158, 0.8241, 0.6406], ["O", 0.0078, 0.5139, 0.6394], ["O", 0.1414, 0.3314, 0.6432], ["O", 0.8533, 0.6704, 0.9645], ["O", 0.7589, 0.0429, 0.9108], ["O", 0.2989, 0.7345, 0.7498], ["O", 0.9268, 0.001, 0.7564], ["O", 0.0342, 0.693, 0.6917], ["Ti", 0.3449, 0.8518, 0.9406], ["O", 0.5087, 0.453, 0.7853], ["O", 0.2198, 0.9164, 0.9165], ["Ti", 0.4993, 0.3253, 0.6693], ["O", 0.3933, 0.5319, 0.7373], ["Y", 0.0672, 0.9088, 0.6755], ["O", 0.0864, 0.1883, 0.9209], ["Ti", 0.2325, 0.5073, 0.8315], ["Ti", 0.0092, 0.8274, 0.9356], ["O", 0.8244, 0.8293, 0.6854], ["Ti", 0.2863, 0.3419, 0.7273], ["O", 0.7742, 0.5066, 0.8091], ["Ti", 0.9107, 0.0558, 0.9352], ["O", 0.4768, 0.9928, 0.9633], ["O", 0.2593, 0.2222, 0.76], ["Ti", 0.8752, 0.1703, 0.8337], ["O", 0.8274, 0.1475, 0.6382], ["Ti", 0.3299, 0.0633, 0.8909], ["O", 0.5817, 0.2171, 0.6906], ["O", 0.1642, 0.8229, 0.9648], ["O", 0.8827, 0.7233, 0.8601], ["Ti", 0.6997, 0.1867, 0.6647], ["O", 0.0355, 0.6389, 0.7834], ["O", 0.7578, 0.1375, 0.7464], ["Ti", 0.7207, 0.3251, 0.8351], ["Ti", 0.3211, 0.3342, 0.7945], ["Ti", 0.2353, 0.7175, 0.7872], ["O", 0.7856, 0.0194, 0.8073], ["Ti", 0.3119, 0.9323, 0.7243], ["O", 0.3618, 0.4534, 0.9103], ["Ti", 0.8375, 0.4945, 0.9442], ["O", 0.7475, 0.394, 0.7425], ["O", 0.4858, 0.9162, 0.8454], ["O", 0.0827, 0.3122, 0.8466], ["O", 0.985, 0.4907, 0.9641], ["O", 0.7886, 0.6768, 0.7572], ["Ti", 0.8427, 0.8467, 0.8418], ["Ti", 0.6185, 0.9965, 0.8859], ["Ti", 0.1713, 0.1928, 0.8507], ["O", 0.8633, 0.2958, 0.6863], ["O", 0.5371, 0.1905, 0.8203], ["Ti", 0.3996, 0.0082, 0.8282], ["O", 0.6721, 0.0046, 0.683], ["O", 0.9766, 0.9825, 0.6384], ["O", 0.6014, 0.4036, 0.8613], ["O", 0.6524, 0.5042, 0.6878], ["O", 0.3813, 0.6918, 0.8077], ["Ti", 0.4973, 0.8372, 0.6672], ["O", 0.8764, 0.4901, 0.856], ["O", 0.6278, 0.5979, 0.8946], ["O", 0.2853, 0.9051, 0.7969], ["O", 0.9185, 0.8976, 0.9151], ["O", 0.2157, 0.4268, 0.7947], ["O", 0.6658, 0.3159, 0.6394], ["O", 0.6865, 0.8736, 0.8632], ["O", 0.1172, 0.3177, 0.7185], ["Y", 0.5326, 0.6767, 0.9308], ["O", 0.866, 0.1539, 0.9642], ["Ti", 0.7712, 0.5406, 0.8846], ["O", 0.6768, 0.8362, 0.9629], ["Ti", 0.9582, 0.6356, 0.8244], ["O", 0.4084, 0.6103, 0.8599], ["O", 0.3417, 0.6953, 0.9623], ["Ti", 0.6764, 0.6537, 0.6677], ["O", 0.522, 0.0033, 0.6404], ["O", 0.4665, 0.0823, 0.7432], ["O", 0.4617, 0.8366, 0.9115], ["O", 0.6656, 0.7222, 0.8181], ["O", 0.1282, 0.8632, 0.7415], ["Ti", 0.8325, 0.9895, 0.6669], ["Ti", 0.5274, 0.7641, 0.837], ["O", 0.9753, 0.0436, 0.8502], ["Y", 0.9327, 0.614, 0.7373], ["O", 0.6788, 0.3611, 0.9652], ["Ti", 0.6912, 0.6024, 0.7893], ["O", 0.5309, 0.7063, 0.6883], ["O", 0.9902, 0.1152, 0.6847], ["O", 0.8196, 0.6713, 0.64], ["O", 0.1806, 0.3594, 0.966], ["O", 0.2615, 0.9899, 0.8548], ["O", 0.9485, 0.81, 0.8105], ["O", 0.9986, 0.9802, 0.9652], ["O", 0.7407, 0.1709, 0.8588], ["Ti", 0.0499, 0.3222, 0.6806], ["O", 0.6004, 0.8264, 0.7502], ["Ti", 0.4483, 0.7144, 0.7274], ["Y", 0.0945, 0.9789, 0.7762], ["O", 0.1342, 0.6099, 0.83], ["O", 0.8526, 0.3021, 0.8128], ["O", 0.5064, 0.0922, 0.893]]}, "structure_after_r2scan": {"lattice_angstrom": [[9.228, 5.328, 0.0], [-9.228, 5.328, 0.0], [0.0, 0.0, 45.359]], "sites_fractional": [["Si", 0.0007, 0.5004, 0.6035], ["Si", 0.1659, 0.8315, 0.6042], ["Si", 0.997, 0.9973, 0.6029], ["Si", 0.1622, 0.3315, 0.6069], ["Si", 0.3337, 0.6707, 0.6043], ["Si", 0.3379, 0.1703, 0.6054], ["Si", 0.502, 0.4982, 0.6048], ["Si", 0.6646, 0.8313, 0.6028], ["Si", 0.5022, 0.0004, 0.6042], ["Si", 0.6675, 0.3311, 0.6036], ["Si", 0.832, 0.6677, 0.6047], ["Si", 0.8329, 0.1632, 0.6022], ["C", 0.1671, 0.6666, 0.5898], ["C", 0.3339, 0.0004, 0.5916], ["C", 0.1675, 0.1673, 0.5919], ["C", 0.3327, 0.4996, 0.5929], ["C", 0.4997, 0.8336, 0.5898], ["C", 0.502, 0.3339, 0.59], ["C", 0.6653, 0.6653, 0.5901], ["C", 0.8317, 0.9973, 0.589], ["C", 0.667, 0.1658, 0.5896], ["C", 0.8333, 0.5005, 0.591], ["C", 0.0002, 0.832, 0.5902], ["C", 0.9994, 0.3326, 0.5904], ["Si", 0.1668, 0.6667, 0.5485], ["Si", 0.3333, 0.0002, 0.5493], ["Si", 0.1672, 0.1672, 0.5495], ["Si", 0.333, 0.4997, 0.5497], ["Si", 0.4997, 0.8333, 0.5484], ["Si", 0.5003, 0.3335, 0.5487], ["Si", 0.6663, 0.6661, 0.5486], ["Si", 0.8328, 0.9992, 0.548], ["Si", 0.6664, 0.1664, 0.5483], ["Si", 0.8332, 0.5002, 0.5489], ["Si", 1.0, 0.8327, 0.5487], ["Si", 0.0002, 0.3333, 0.5488], ["C", 0.1667, 0.5, 0.5349], ["C", 0.3333, 0.8333, 0.5349], ["C", 0.1667, 1.0, 0.5349], ["C", 0.3333, 0.3333, 0.5349], ["C", 0.5, 0.6667, 0.5349], ["C", 0.5, 0.1667, 0.5349], ["C", 0.6667, 0.5, 0.5349], ["C", 0.8333, 0.8333, 0.5349], ["C", 0.6667, 1.0, 0.5349], ["C", 0.8333, 0.3333, 0.5349], ["C", 0.0, 0.6667, 0.5349], ["C", 0.0, 0.1667, 0.5349], ["Si", 0.1667, 0.5, 0.4931], ["Si", 0.3333, 0.8333, 0.4931], ["Si", 0.1667, 1.0, 0.4931], ["Si", 0.3333, 0.3333, 0.4931], ["Si", 0.5, 0.6667, 0.4931], ["Si", 0.5, 0.1667, 0.4931], ["Si", 0.6667, 0.5, 0.4931], ["Si", 0.8333, 0.8333, 0.4931], ["Si", 0.6667, 1.0, 0.4931], ["Si", 0.8333, 0.3333, 0.4931], ["Si", 0.0, 0.6667, 0.4931], ["Si", 0.0, 0.1667, 0.4931], ["C", 0.1667, 0.6667, 0.4792], ["C", 0.3333, 0.0, 0.4792], ["C", 0.1667, 0.1667, 0.4792], ["C", 0.3333, 0.5, 0.4792], ["C", 0.5, 0.8333, 0.4792], ["C", 0.5, 0.3333, 0.4792], ["C", 0.6667, 0.6667, 0.4792], ["C", 0.8333, 0.0, 0.4792], ["C", 0.6667, 0.1667, 0.4792], ["C", 0.8333, 0.5, 0.4792], ["C", 0.0, 0.8333, 0.4792], ["C", 0.0, 0.3333, 0.4792], ["Si", 0.1667, 0.6667, 0.4376], ["Si", 0.3333, 0.0, 0.4376], ["Si", 0.1667, 0.1667, 0.4376], ["Si", 0.3333, 0.5, 0.4376], ["Si", 0.5, 0.8333, 0.4376], ["Si", 0.5, 0.3333, 0.4376], ["Si", 0.6667, 0.6667, 0.4376], ["Si", 0.8333, 0.0, 0.4376], ["Si", 0.6667, 0.1667, 0.4376], ["Si", 0.8333, 0.5, 0.4376], ["Si", 0.0, 0.8333, 0.4376], ["Si", 0.0, 0.3333, 0.4376], ["C", 1.0, 0.5, 0.4239], ["C", 0.1667, 0.8333, 0.4239], ["C", 0.0, 0.0, 0.4239], ["C", 0.1667, 0.3333, 0.4239], ["C", 0.3333, 0.6667, 0.4239], ["C", 0.3333, 0.1667, 0.4239], ["C", 0.5, 0.5, 0.4239], ["C", 0.6667, 0.8333, 0.4239], ["C", 0.5, 1.0, 0.4239], ["C", 0.6667, 0.3333, 0.4239], ["C", 0.8333, 0.6667, 0.4239], ["C", 0.8333, 0.1667, 0.4239], ["Si", 1.0, 0.5, 0.3821], ["Si", 0.1667, 0.8333, 0.3821], ["Si", 0.0, 0.0, 0.3821], ["Si", 0.1667, 0.3333, 0.3821], ["Si", 0.3333, 0.6667, 0.3821], ["Si", 0.3333, 0.1667, 0.3821], ["Si", 0.5, 0.5, 0.3821], ["Si", 0.6667, 0.8333, 0.3821], ["Si", 0.5, 1.0, 0.3821], ["Si", 0.6667, 0.3333, 0.3821], ["Si", 0.8333, 0.6667, 0.3821], ["Si", 0.8333, 0.1667, 0.3821], ["C", 0.1667, 0.6667, 0.3682], ["C", 0.3333, 0.0, 0.3682], ["C", 0.1667, 0.1667, 0.3682], ["C", 0.3333, 0.5, 0.3682], ["C", 0.5, 0.8333, 0.3682], ["C", 0.5, 0.3333, 0.3682], ["C", 0.6667, 0.6667, 0.3682], ["C", 0.8333, 0.0, 0.3682], ["C", 0.6667, 0.1667, 0.3682], ["C", 0.8333, 0.5, 0.3682], ["C", 0.0, 0.8333, 0.3682], ["C", 0.0, 0.3333, 0.3682], ["H", 0.1667, 0.6667, 0.3446], ["H", 0.3333, 0.0, 0.3446], ["H", 0.1667, 0.1667, 0.3446], ["H", 0.3333, 0.5, 0.3446], ["H", 0.5, 0.8333, 0.3446], ["H", 0.5, 0.3333, 0.3446], ["H", 0.6667, 0.6667, 0.3446], ["H", 0.8333, 0.0, 0.3446], ["H", 0.6667, 0.1667, 0.3446], ["H", 0.8333, 0.5, 0.3446], ["H", 0.0, 0.8333, 0.3446], ["H", 0.0, 0.3333, 0.3446], ["Si", 0.9977, 0.497, 0.0005], ["Si", 0.1649, 0.8305, 0.001], ["Si", 0.9987, 0.9961, 0.0011], ["Si", 0.1667, 0.3371, 0.0017], ["Si", 0.3336, 0.6689, 0.9997], ["Si", 0.3293, 0.1707, 0.998], ["Si", 0.4994, 0.5017, 0.9992], ["Si", 0.6699, 0.8346, 0.9985], ["Si", 0.4972, 0.9999, 0.9997], ["Si", 0.666, 0.3356, 0.0008], ["Si", 0.8347, 0.6664, 0.0012], ["Si", 0.8377, 0.1632, 0.9994], ["C", 0.1661, 0.6645, 0.0138], ["C", 0.3316, 0.0028, 0.0128], ["C", 0.1645, 0.1672, 0.0137], ["C", 0.3345, 0.5036, 0.014], ["C", 0.5014, 0.8348, 0.013], ["C", 0.4973, 0.3331, 0.0131], ["C", 0.6674, 0.6671, 0.0133], ["C", 0.8332, 0.9975, 0.0144], ["C", 0.6676, 0.1661, 0.012], ["C", 0.8335, 0.5, 0.0149], ["C", 0.0007, 0.8319, 0.0148], ["C", 0.9986, 0.3326, 0.0142], ["Si", 0.1665, 0.6658, 0.0555], ["Si", 0.333, 0.0012, 0.055], ["Si", 0.1664, 0.1666, 0.0554], ["Si", 0.3338, 0.5012, 0.0555], ["Si", 0.5005, 0.8335, 0.055], ["Si", 0.499, 0.3331, 0.055], ["Si", 0.6667, 0.6667, 0.0551], ["Si", 0.833, 0.9992, 0.0555], ["Si", 0.6668, 0.1661, 0.0548], ["Si", 0.8334, 0.5002, 0.0559], ["Si", 0.9999, 0.8329, 0.056], ["Si", 0.9994, 0.333, 0.0556], ["C", 0.1667, 0.5, 0.0693], ["C", 0.3333, 0.8333, 0.0693], ["C", 0.1667, 1.0, 0.0693], ["C", 0.3333, 0.3333, 0.0693], ["C", 0.5, 0.6667, 0.0693], ["C", 0.5, 0.1667, 0.0693], ["C", 0.6667, 0.5, 0.0693], ["C", 0.8333, 0.8333, 0.0693], ["C", 0.6667, 1.0, 0.0693], ["C", 0.8333, 0.3333, 0.0693], ["C", 0.0, 0.6667, 0.0693], ["C", 0.0, 0.1667, 0.0693], ["Si", 0.1667, 0.5, 0.111], ["Si", 0.3333, 0.8333, 0.111], ["Si", 0.1667, 1.0, 0.111], ["Si", 0.3333, 0.3333, 0.111], ["Si", 0.5, 0.6667, 0.111], ["Si", 0.5, 0.1667, 0.111], ["Si", 0.6667, 0.5, 0.111], ["Si", 0.8333, 0.8333, 0.111], ["Si", 0.6667, 1.0, 0.111], ["Si", 0.8333, 0.3333, 0.111], ["Si", 0.0, 0.6667, 0.111], ["Si", 0.0, 0.1667, 0.111], ["C", 0.1667, 0.6667, 0.1249], ["C", 0.3333, 0.0, 0.1249], ["C", 0.1667, 0.1667, 0.1249], ["C", 0.3333, 0.5, 0.1249], ["C", 0.5, 0.8333, 0.1249], ["C", 0.5, 0.3333, 0.1249], ["C", 0.6667, 0.6667, 0.1249], ["C", 0.8333, 0.0, 0.1249], ["C", 0.6667, 0.1667, 0.1249], ["C", 0.8333, 0.5, 0.1249], ["C", 0.0, 0.8333, 0.1249], ["C", 0.0, 0.3333, 0.1249], ["Si", 0.1667, 0.6667, 0.1665], ["Si", 0.3333, 0.0, 0.1665], ["Si", 0.1667, 0.1667, 0.1665], ["Si", 0.3333, 0.5, 0.1665], ["Si", 0.5, 0.8333, 0.1665], ["Si", 0.5, 0.3333, 0.1665], ["Si", 0.6667, 0.6667, 0.1665], ["Si", 0.8333, 0.0, 0.1665], ["Si", 0.6667, 0.1667, 0.1665], ["Si", 0.8333, 0.5, 0.1665], ["Si", 0.0, 0.8333, 0.1665], ["Si", 0.0, 0.3333, 0.1665], ["C", 1.0, 0.5, 0.1803], ["C", 0.1667, 0.8333, 0.1803], ["C", 0.0, 0.0, 0.1803], ["C", 0.1667, 0.3333, 0.1803], ["C", 0.3333, 0.6667, 0.1803], ["C", 0.3333, 0.1667, 0.1803], ["C", 0.5, 0.5, 0.1803], ["C", 0.6667, 0.8333, 0.1803], ["C", 0.5, 1.0, 0.1803], ["C", 0.6667, 0.3333, 0.1803], ["C", 0.8333, 0.6667, 0.1803], ["C", 0.8333, 0.1667, 0.1803], ["Si", 1.0, 0.5, 0.222], ["Si", 0.1667, 0.8333, 0.222], ["Si", 0.0, 0.0, 0.222], ["Si", 0.1667, 0.3333, 0.222], ["Si", 0.3333, 0.6667, 0.222], ["Si", 0.3333, 0.1667, 0.222], ["Si", 0.5, 0.5, 0.222], ["Si", 0.6667, 0.8333, 0.222], ["Si", 0.5, 1.0, 0.222], ["Si", 0.6667, 0.3333, 0.222], ["Si", 0.8333, 0.6667, 0.222], ["Si", 0.8333, 0.1667, 0.222], ["C", 0.1667, 0.6667, 0.2359], ["C", 0.3333, 0.0, 0.2359], ["C", 0.1667, 0.1667, 0.2359], ["C", 0.3333, 0.5, 0.2359], ["C", 0.5, 0.8333, 0.2359], ["C", 0.5, 0.3333, 0.2359], ["C", 0.6667, 0.6667, 0.2359], ["C", 0.8333, 0.0, 0.2359], ["C", 0.6667, 0.1667, 0.2359], ["C", 0.8333, 0.5, 0.2359], ["C", 0.0, 0.8333, 0.2359], ["C", 0.0, 0.3333, 0.2359], ["H", 0.1667, 0.6667, 0.2595], ["H", 0.3333, 0.0, 0.2595], ["H", 0.1667, 0.1667, 0.2595], ["H", 0.3333, 0.5, 0.2595], ["H", 0.5, 0.8333, 0.2595], ["H", 0.5, 0.3333, 0.2595], ["H", 0.6667, 0.6667, 0.2595], ["H", 0.8333, 0.0, 0.2595], ["H", 0.6667, 0.1667, 0.2595], ["H", 0.8333, 0.5, 0.2595], ["H", 0.0, 0.8333, 0.2595], ["H", 0.0, 0.3333, 0.2595], ["Ti", 0.6293, 0.2033, 0.7322], ["O", 0.3732, 0.8208, 0.697], ["O", 0.7476, 0.3895, 0.9102], ["O", 0.3641, 0.1922, 0.6411], ["O", 0.2903, 0.2071, 0.883], ["O", 0.1735, 0.524, 0.6864], ["Ti", 0.1403, 0.6443, 0.6653], ["Ti", 0.2477, 0.2889, 0.9383], ["Ti", 0.7514, 0.9847, 0.7636], ["O", 0.2558, 0.0014, 0.6958], ["O", 0.3279, 0.3649, 0.8384], ["O", 0.9255, 0.6468, 0.9148], ["O", 0.6563, 0.8259, 0.6395], ["O", 0.3696, 0.3071, 0.695], ["O", 0.52, 0.4946, 0.6412], ["O", 0.3129, 0.186, 0.9616], ["Ti", 0.4494, 0.4364, 0.8757], ["O", 0.1889, 0.1276, 0.8137], ["O", 0.3369, 0.6997, 0.6406], ["O", 0.4904, 0.5075, 0.9637], ["O", 0.1573, 0.8182, 0.6404], ["O", 0.0124, 0.5096, 0.6396], ["O", 0.1447, 0.3282, 0.6427], ["O", 0.8507, 0.6642, 0.9645], ["O", 0.7451, 0.0274, 0.9104], ["O", 0.2844, 0.7172, 0.7485], ["O", 0.9135, 0.9921, 0.7554], ["O", 0.0329, 0.6825, 0.6919], ["Ti", 0.337, 0.8429, 0.9414], ["O", 0.4951, 0.4348, 0.7852], ["O", 0.2092, 0.9039, 0.916], ["Ti", 0.5003, 0.3231, 0.6685], ["O", 0.3918, 0.5242, 0.7374], ["Y", 0.0513, 0.8887, 0.6735], ["O", 0.0706, 0.1734, 0.921], ["Ti", 0.2206, 0.4909, 0.8311], ["Ti", 0.0001, 0.8177, 0.9357], ["O", 0.8194, 0.8274, 0.6856], ["Ti", 0.2844, 0.3332, 0.7271], ["O", 0.7606, 0.4911, 0.8088], ["Ti", 0.8937, 0.0411, 0.9362], ["O", 0.4711, 0.9856, 0.963], ["O", 0.2455, 0.2079, 0.7598], ["Ti", 0.8611, 0.1558, 0.8326], ["O", 0.8263, 0.1473, 0.6383], ["Ti", 0.3177, 0.0469, 0.8899], ["O", 0.5782, 0.2125, 0.6913], ["O", 0.1625, 0.8188, 0.9648], ["O", 0.8693, 0.7061, 0.8601], ["Ti", 0.7037, 0.1889, 0.6654], ["O", 0.02, 0.6173, 0.7827], ["O", 0.7403, 0.129, 0.7457], ["Ti", 0.7061, 0.3061, 0.8355], ["Ti", 0.3076, 0.316, 0.7945], ["Ti", 0.2215, 0.6994, 0.7858], ["O", 0.769, 0.0066, 0.8058], ["Ti", 0.2924, 0.916, 0.7237], ["O", 0.3542, 0.4378, 0.9105], ["Ti", 0.8347, 0.4868, 0.9445], ["O", 0.7241, 0.3824, 0.7436], ["O", 0.4746, 0.8994, 0.8452], ["O", 0.0678, 0.2954, 0.8458], ["O", 0.984, 0.4876, 0.9642], ["O", 0.7779, 0.6661, 0.7573], ["Ti", 0.8315, 0.8296, 0.8418], ["Ti", 0.6014, 0.976, 0.886], ["Ti", 0.1569, 0.1769, 0.8506], ["O", 0.8692, 0.3024, 0.6854], ["O", 0.5225, 0.1726, 0.8204], ["Ti", 0.3861, 0.9884, 0.8276], ["O", 0.6712, 0.005, 0.683], ["O", 0.9752, 0.983, 0.6384], ["O", 0.5884, 0.386, 0.8619], ["O", 0.6545, 0.5043, 0.6877], ["O", 0.3682, 0.6767, 0.807], ["Ti", 0.4963, 0.8392, 0.6663], ["O", 0.863, 0.4729, 0.8555], ["O", 0.6177, 0.5832, 0.8947], ["O", 0.272, 0.8858, 0.7964], ["O", 0.9027, 0.8824, 0.9158], ["O", 0.2035, 0.4102, 0.7944], ["O", 0.665, 0.315, 0.64], ["O", 0.6736, 0.8568, 0.8625], ["O", 0.1199, 0.3158, 0.7175], ["Y", 0.5295, 0.6687, 0.9315], ["O", 0.8603, 0.1497, 0.9641], ["Ti", 0.7618, 0.5245, 0.8847], ["O", 0.6779, 0.8368, 0.9625], ["Ti", 0.9457, 0.6177, 0.8235], ["O", 0.3975, 0.5943, 0.8589], ["O", 0.3385, 0.6896, 0.9625], ["Ti", 0.6726, 0.6516, 0.6676], ["O", 0.52, 0.0016, 0.6404], ["O", 0.4422, 0.0665, 0.7436], ["O", 0.4516, 0.824, 0.9109], ["O", 0.6557, 0.707, 0.8174], ["O", 0.111, 0.8425, 0.7424], ["Ti", 0.8315, 0.9897, 0.6666], ["Ti", 0.5163, 0.7479, 0.8358], ["O", 0.9613, 0.0265, 0.8496], ["Y", 0.9171, 0.5996, 0.7362], ["O", 0.6762, 0.3559, 0.9652], ["Ti", 0.6774, 0.5848, 0.7888], ["O", 0.5263, 0.7027, 0.6879], ["O", 0.9861, 0.1166, 0.6847], ["O", 0.8232, 0.6751, 0.6405], ["O", 0.1764, 0.3534, 0.9657], ["O", 0.2484, 0.9696, 0.854], ["O", 0.9396, 0.7939, 0.8106], ["O", 0.9936, 0.9741, 0.9651], ["O", 0.7284, 0.1569, 0.8579], ["Ti", 0.0542, 0.323, 0.679], ["O", 0.5878, 0.8183, 0.749], ["Ti", 0.4384, 0.7023, 0.7259], ["Y", 0.0779, 0.9646, 0.7755], ["O", 0.1197, 0.591, 0.8293], ["O", 0.8386, 0.2883, 0.8122], ["O", 0.4958, 0.0793, 0.8916]]}, "definitions": "The barrier for holes is the channel's valence edge less the insulator's, and that for electrons is the insulator's conduction edge less the channel's. By our own rule, the glass's valence edge passes over one filled level for every 20 anions, which in oxides usually puts it 0.2 to 0.7 eV under the highest, and with nitrogen can put it further. Its conduction edge passes over up to as many empty levels that are spread over fewer than ten atoms.", "run_times": ["r²SCAN and HSE06 on the channel's crystal (8 atoms): 8 s on 16 vCPUs (Intel Xeon).", "melt, quench and vibrations of the glass with PET-MAD, 6 runs (106 atoms): 1,101 to 1,842 s each on 4 vCPUs (AMD EPYC, Intel Xeon).", "r²SCAN relaxation of the glass in the DFT code, 6 runs (106 atoms): 194 to 820 s each on 16 vCPUs (Intel Xeon).", "levels of the glass in the DFT code, once with HSE06 and twice with dielectric-dependent PBE0, 6 runs (106 atoms): 251 to 844 s each on 16 vCPUs (AMD EPYC, Intel Xeon).", "melt and quench of the insulator on the channel with PET-MAD, 10 runs (286 atoms): 835 to 1,881 s each on 16 vCPUs (AMD EPYC, Intel Xeon).", "r²SCAN relaxation of the stack in the DFT code, 10 runs (382 atoms): 216 to 406 s each on 16 vCPUs (AMD EPYC, Intel Xeon)."]}